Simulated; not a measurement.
{"formula": "GeI2", "space_group": "P-3m1", "property": "the gap in a hybrid that is tuned to an exact condition in this crystal", "method": {"name": "an optimally tuned hybrid, starting from the crystal as relaxed in r²SCAN+rVV10", "program": "Our DFT code; Quantum ESPRESSO 7.5 and the patched development version 8.0dev_s227 for the tuning; Wannier90 4.0.3", "run_in": "an optimally tuned hybrid with spin–orbit coupling", "in_general": "It is a PBE-based variant of Wing et al.'s hybrid (arXiv:2012.03278). Exact exchange has a share 1/ε∞ at long range. At short range it is tuned until removing an electron from a valence Wannier function costs its level's depth. Elements beyond Ni bring spin–orbit coupling. On 16 simple solids' measured cells, ours missed measured gaps by 0.13 eV on average, 0.4 at worst, allowing for omitted zero-point motion. Quantum ESPRESSO gives the energies, Wannier90 the function, pydefect the images' term and our DFT code the bands. Our own scripts find the share and the function's level and spread, and take spin–orbit coupling and off-mesh edges from a simpler hybrid.", "caveats": ["With r²SCAN's permittivity in place of a hybrid's, this version's gaps lay 0.1 eV under the published method's on average in 16 solids, and 0.3 eV under at most."]}, "notes": ["The crystal as relaxed in r²SCAN+rVV10 was calculated, with no atom moved, in a hybrid based on PBE whose share of exact exchange changes smoothly with the distance between electrons, from one value to another, and is half-way at 1.3 Å. That distance, set by a range parameter of 0.2 per bohr, is held fixed. Quantum ESPRESSO and Wannier90 tuned the share, and our DFT code gave the bands.", "The share at short range was tuned on a Wannier function of the topmost isolated valence bands (6 per formula unit), the one whose mean level was highest in a first trial. Its centre is at I, and its spread is 3.77 Å²."], "caution": "Some of these results are doubtful; see the notes after them.", "values": {"band_gap_by_the_optimally_tuned_hybrid_in_eV": 2.75, "excess_of_the_least_direct_gap_over_the_band_gap_by_the_optimally_tuned_hybrid_in_eV": 0, "tuned_share_of_exact_exchange_at_short_range_in_%": 30.7, "spread_of_the_Wannier_function_that_it's_tuned_on_in_Å²": 3.77}, "structure": {"cell": {"a": 4.223, "c": 6.895}, "sites": [["Ge", "1a", 0, 0, 0], ["I", "2d", "1/3", "2/3", 0.2534]], "relaxed_in": "r²SCAN+rVV10", "starting_structure": "a calculated one from the Materials Cloud three-dimensional crystals database, as copied in the data set Massive Atomic Diversity"}, "notes_on_the_results": {"notes": ["At long range the share is 13.6%, the inverse of the electronic permittivity, which by perturbation theory in r²SCAN is 7.36, the mean of the principal values 5.31, 8.38 and 8.38. One share is a rough description of screening that differs so much by direction.", "In exact theory, taking an electron out of the highest filled level costs just that level's depth. A solid's bands are too spread out to show whether a hybrid obeys this, so it is asked of the function. In a cell of 24 atoms, with 0.30 eV added for the hole's periodic images, taking the electron out cost 0.09 eV more than the depth at a share of 25%, and within 0.01 eV of the depth at a share of 31%. A straight line through those gives the tuned share, 30.7%. An error of a tenth in the images' term would move that by 1.8 points.", "Band gap in the tuned hybrid, with spin–orbit coupling: 2.75 eV, direct, at A. Without the coupling the band gap is 2.90 eV, and indirect."]}, "run_times": {"this_calculation": ["Our DFT code, r²SCAN DFPT permittivity and Born charges with their ground state (3 atoms, 196 k-points, further k-points of its own for the field's response): 13 s on 4 vCPUs (AMD EPYC).", "pydefect, image-charge correction: 2 s on 4 vCPUs (AMD EPYC).", "Our DFT code, PBE-based global hybrid single point with band energies (3 atoms, 144 k-points, bands at 3 k-points): 13 s on 16 vCPUs (AMD EPYC).", "Our DFT code, range-separated hybrid single point (3 atoms, 144 k-points): 24 s on 16 vCPUs (Intel Xeon).", "Our DFT code, r²SCAN+SOC single point with band energies (3 atoms, 75 k-points, with a search for the band edges over many further k-points): 5 s on 4 vCPUs (AMD EPYC).", "Our DFT code, PBE-based global hybrid+SOC single point with band energies (3 atoms, 144 k-points, bands at 2 k-points): 2.7 min on 16 vCPUs (Intel Xeon)."]}}